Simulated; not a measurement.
{"formula": "Cu3NbS4", "space_group": "P-43m", "property": "doping limits", "method": {"name": "r²SCAN supercells of the charged native defects, at one k-point, corrected for their size, and set against HSE06's band edges", "program": "VASP 6.6.1, with our DFT code for the band edges and the permittivity, and pydefect 0.10.1 for the correction", "known_error": "Where two crystals' limits differed by 0.75 eV or more, the one with the lower value had reached the higher measured carrier density in 26 of 26 p-type pairs, mostly against three oxides, and 36 of 47 n-type ones, and in wide gaps the limits can be too hopeful by 0.7 eV or more."}, "notes": ["The limits are from vacancies of Cu, Nb and S; interstitial Cu, Nb and S; the antisites S on Cu, S on Nb, Cu on S, Nb on S, Nb on Cu and Cu on Nb. Net charges are in brackets, with any spin. With its electrons paired, each is taken at its usual charges, or, if it has none, at growing charges of both signs, up to one that is too great for it, and beyond 4 only as far as its ions' full charges lead. Unpaired electrons are tried where one of those states has a level for them. A listed state needn't be the defect's stable one anywhere in the gap, and at a high charge may include carriers that the host traps beside it. The supercell has 48 atoms, and its images lie 9.5 Å apart. There, at one mean-value k-point, away from Γ, VASP relaxed 84 defect structures with PBEsol, and then, with r²SCAN, each defect's best at each charge that it held. A relaxation stops, often at its first step in the second functional, once it is predicted to gain under 4 meV more in the first or 8 meV in the second, and that gain is counted. One that runs out of steps may have up to 50 meV left. The size correction (after Kumagai and Oba) uses a static permittivity of 6.4.", "A limit is the Fermi level at which the first of these native defects costs nothing, and says nothing of whether a dopant dissolves or is shallow.", "Aligned by the mean electrostatic potential, HSE06's valence-band top lies 0.63 eV below r²SCAN's, and its conduction-band bottom 0.17 eV above r²SCAN's, whose gap is 1.83 eV with the supercell's settings. HSE06 can make a gap this wide too narrow, and both limits too hopeful. In our tests the limits were up to 0.7 eV too hopeful in main-group oxides and nitrides, and the gaps fell shortest in salts, while those of titanates and a tantalate were about right. The chemical potentials are bounded by the crystal's competing phases, calculated in our DFT code with r²SCAN at 0 K. Any lower form of its own formula is ignored.", "The remaining notes are on the crystal's structure and ground state.", "r²SCAN puts Cu's and Ag's filled d levels too high, so such a compound's gap is typically 0.6 to 1.1 eV too narrow, and can close."], "structure": {"cell": {"a": 5.485}, "sites": [["Cu", "3c", 0, 0.5, 0.5], ["Nb", "1b", 0.5, 0.5, 0.5], ["S", "4e", 0.2568, 0.2568, 0.2568]], "relaxed_in": "r²SCAN", "starting_structure": "a measured one from the Crystallography Open Database"}, "values": {"host_band_gap_eV": 2.63, "p_type_limit_above_valence_band_eV": -0.11, "n_type_limit_below_conduction_band_eV": 0.65, "growth_for_these_limits": "the best for each doping"}, "ground_state": {"method": "r²SCAN", "program": "our DFT code", "energy_above_hull_meV_per_atom": 0, "magnetic_order": "none"}, "notes_on_the_results": {"notes": ["p-type limit: −0.11 eV, counted from the valence-band top into the gap, and so inside the band. Only with the Fermi level there would interstitial Cu (+) cost nothing. In a gap this wide, the error in that edge leaves it open whether p-type doping is hindered. This is in the growth that favours p-type doping most, with chemical potentials, counted from the elements at 0 K, of −0.62 eV for Cu, −3.86 eV for Nb and 0.00 eV for S, in equilibrium with elemental S and solid CuNbS₃ (structure by analogy). The limit depends on how stable solid CuNbS₃ really is, for which only a predicted structure was used.", "In that growth, with the Fermi level at the valence-band top, the formation energies, in the order in which the donors would pin it, are 0.11 eV for interstitial Cu (+), 4.77 eV for interstitial Nb (4+, spin 1/2), 2.54 eV for Nb on Cu (2+), 3.83 eV for interstitial Nb (3+), 2.88 eV for the S vacancy (2+), 7.40 eV for interstitial Nb (5+), 1.70 eV for S on Cu (+), 3.85 eV for interstitial Nb (2+, spin 3/2), 8.55 eV for Nb on S (4+, spin 1/2), 7.46 eV for Nb on S (3+), 2.77 eV for the S vacancy (+, spin 1/2), 2.89 eV for Nb on Cu (+, spin 1/2), 3.51 eV for Cu on S (+), 7.65 eV for Nb on S (2+, spin 1/2) and 8.40 eV for Nb on S (+, spin 1). Where a defect costs more at a greater charge, by these energies it never takes that charge with the Fermi level in the gap. For Nb on S (5+) there is only a rough estimate from PBEsol, by which it would pin the Fermi level later. Interstitial Cu (+) has 3 S at 2.35 Å and 3 Cu at 2.72 Å.", "n-type limit: 0.65 eV, counted from the conduction-band bottom into the gap. With the Fermi level there, the Cu vacancy (−) costs nothing. This is in the growth that favours n-type doping most, with chemical potentials, counted from the elements at 0 K, of 0.00 eV for Cu, −2.32 eV for Nb and −0.85 eV for S, in equilibrium with elemental Cu and solid Cu₂Nb₃S₆ from our own calculations.", "In that growth, with the Fermi level at the conduction-band bottom, the formation energies, in the order in which the acceptors would pin it, are −0.65 eV for the Cu vacancy (−), 1.02 eV for Cu on Nb (3−, spin 1/2), 1.97 eV for Cu on Nb (4−), 2.25 eV for the Nb vacancy (4−, spin 1/2), 3.45 eV for the Nb vacancy (5−), 3.76 eV for S on Nb (4−, spin 1/2), 4.95 eV for S on Nb (5−), 6.39 eV for S on Nb (6−, spin 1/2), 8.32 eV for S on Nb (7−), 2.39 eV for interstitial S (2−), 3.97 eV for S on Nb (3−), 4.30 eV for Cu on S (3−), 3.27 eV for the S vacancy (2−), 3.42 eV for Cu on S (2−, spin 1/2), 3.59 eV for S on Nb (2−, spin 1/2), 2.41 eV for interstitial S (−, spin 1/2), 7.84 eV for Nb on S (3−), 2.90 eV for the S vacancy (−, spin 1/2), 3.10 eV for Cu on S (−, spin 1), 6.76 eV for Nb on S (2−, spin 3/2), 3.67 eV for S on Nb (−) and 6.65 eV for Nb on S (−, spin 1). Where a defect costs more at a greater charge, by these energies it never takes that charge with the Fermi level in the gap. For a lower form of S on Nb (5−) there is only a rough estimate from PBEsol, by which it would pin the Fermi level later. Around the Cu vacancy (−), its 4 nearest S (at first 2.35 Å away) move about 0.1 Å outwards, and its 2 nearest Nb (at first 2.74 Å away) move about 0.1 Å inwards.", "S on Cu (3+), S on Cu (2+), S on Nb (+), S on Nb (3+), S on Nb (2+), Cu on S (3+), Cu on S (2+), Nb on S (7+), Nb on S (6+), Nb on Cu (4+) and Nb on Cu (3+) are left out, since each doesn't hold that charge here, and takes electrons from the valence band or from distant atoms. Nb on S (4−) is left out, since it doesn't hold that charge here, and gives electrons to the conduction band or to distant atoms. Whether a defect holds a charge was tested only in PBEsol or r²SCAN, so a state that is left out might be held with the Fermi level between r²SCAN's band edge and HSE06's. The p-type limit lies beyond r²SCAN's own band edge, so such a state could pin the Fermi level sooner. A hole or an electron in a wide orbital that is made of a band's own states is taken to move with that band's edge from r²SCAN to HSE06. The formation energies above include that change, which is 2.51 eV for interstitial Nb (5+), 0.63 eV for interstitial Nb (4+, spin 1/2), 1.25 eV for S on Cu (+) and 0.63 eV for Nb on S (4+, spin 1/2)."]}, "run_times": {"this_property": ["Our DFT code, r²SCAN single point (8 atoms, 54 k-points): 7 s on 4 vCPUs (AMD EPYC).", "Our DFT code, HSE06 single point with band energies (8 atoms, 54 k-points, bands at 5 k-points): 41 s on 16 vCPUs (AMD EPYC).", "Our DFT code, r²SCAN single point with band energies (8 atoms, 108 k-points, bands at 4 k-points): 8 s on 4 vCPUs (AMD EPYC).", "Our DFT code, r²SCAN DFPT Γ-point phonons, permittivity and Born charges with their ground state (8 atoms, 5×5×5 k-mesh, further k-points of its own for the field's response): 19 s on 16 vCPUs (AMD EPYC).", "pydefect, finite-size charge corrections, 130 runs: 2 to 5 s each on 4 vCPUs, summing to 5.8 min.", "Its runs, timed or not, include those on the perfect crystal, and any on an element, but not those behind its hull of competing phases."]}}